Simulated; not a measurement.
{"formula": "SrIn2S4", "space_group": "Fddd", "property": "point defect", "of": {"defect": "Li on Sr's site", "site": ["Sr", "8b", 0.125, 0.125, 0.625]}, "method": {"name": "r²SCAN+rVV10 supercell at one k-point, searched from several starting structures in PBEsol, corrected for its size, and set against HSE06's band edges", "program": "VASP 6.6.1, with our DFT code for the band edges and the permittivity, and pydefect 0.10.1 for the correction", "known_error": "Twenty-four acceptors' levels were 0.26 eV from measured ones on average, and mostly too deep, and localised holes were up to 0.8 eV too deep; formation energies were 0.5 eV off for Schottky and Frenkel pairs, nearly all in halides, and a like calculation of neutral oxygen vacancies was 0.8 eV off."}, "notes": ["The remaining notes are on the crystal's structure and ground state.", "The gap in r²SCAN+rVV10 is typically 20 to 30% too narrow, by our tests."], "caution": "Some of these results are doubtful; see the notes after them.", "values": {"host_band_gap_eV": 3.22, "stable_charges": [0, -1], "further_charges_may_be_stable": true, "transition_levels": [{"charges": "0/-1", "above_valence_band_eV": 0.69, "below_conduction_band_eV": 2.53, "kind": "hole localised at the defect"}], "formation_energy_with_fermi_level_at_valence_band_top_eV": {"0": 1.98, "-1": 2.66}, "formation_energy_with_fermi_level_in_mid_gap_eV": 1.05, "growth_for_these_energies": {"favours_the_defect": "most", "chemical_potentials_from_elements_at_0_K_eV": {"Li": -2.5, "Sr": -5.09}, "in_equilibrium_with": ["elemental S", "solid LiInS₂ from the Materials Project", "solid LiIn₅S₈ from OQMD"]}, "unpaired_electrons": {"0": 1, "-1": 0}, "capture_of_a_carrier": {"charge_before": 0, "captures": "electron", "zero_phonon_line_eV": 2.53, "relaxation_energy_eV": 0.64, "mean_phonon_energy_meV": 22, "huang_rhys_factor": 29.3, "classical_barrier_to_nonradiative_capture_eV": 1.39, "emission_peak_if_radiative_eV": 1.89, "emission_width_at_300_K_eV": 0.44}}, "structure": {"origin_choice": 2, "cell": {"a": 13.066, "b": 20.901, "c": 21.098}, "sites": [["Sr", "8a", 0.125, 0.125, 0.125], ["Sr", "8b", 0.125, 0.125, 0.625], ["Sr", "16f", 0.125, 0.3717, 0.125], ["In", "32h", 0.0911, 0, 0.9464], ["In", "32h", 0.1242, 0.2507, 0.488], ["S", "32h", -0.0011, 0.0895, 0.9997], ["S", "32h", 0.006, 0.0016, 0.1565], ["S", "32h", 0.0014, 0.0888, 0.5], ["S", "32h", 0.0182, -0.0014, 0.6628]], "relaxed_in": "r²SCAN+rVV10", "starting_structure": "a measured one from the Crystallography Open Database"}, "ground_state": {"method": "r²SCAN+rVV10", "program": "our DFT code", "energy_above_hull_meV_per_atom": 0, "magnetic_order": "none"}, "notes_on_the_results": {"notes": ["Charges from +1 to −1 were calculated, in a supercell of 56 atoms whose images lie 12.3 Å apart. There, at one mean-value k-point, away from Γ, VASP relaxed twelve defect structures with PBEsol, and then, with r²SCAN+rVV10, the best at each charge that the defect held. A relaxation stops, often at its first step in the second functional, once it is predicted to gain under 4 meV more in the first or 8 meV in the second, and that gain is counted. One that runs out of steps may have up to 50 meV left. The size correction (after Kumagai and Oba) uses a static permittivity of 8.1 to 10.9 by axis. Of three sites it is on the one that is lowest at a charge of −1, by 0.02 and 0.06 eV in PBEsol. Its other charges were started only there, and on another site its levels may differ.", "Aligned by the mean electrostatic potential, HSE06's valence-band top lies 0.39 eV below r²SCAN+rVV10's, and its conduction-band bottom 0.17 eV above r²SCAN+rVV10's, whose gap is 2.66 eV with the supercell's settings. Unless it is said below, a deep level stays put while those edges move, so its depth changes by that edge's shift.", "At the level (0/−1) the hole is localised on a single S (one with 2 In and 1 Sr neighbours). Its energy is taken from the orbital that it empties, in the distorted cell with that orbital filled, since r²SCAN would spread it out, and moves with the valence-band top from r²SCAN to HSE06. It isn't known whether the defect can turn positive, since no starting structure put a second hole into the first one's distortion.", "At a charge of −1, it has 4 S at 2.65 to 2.80 Å, where Sr had 8 S at 3.09 to 3.18 Å (of which 4 S are now 3.67 to 3.97 Å away), and lies 1.0 Å off the site. At a charge of 0 the defect has the localised hole. 64% of its orbital is on one S, with 13% on another S nearby. The first S's 2 bonds to In, of 2.47 Å, lengthen by 0.09 Å, and its bond to Sr, of 3.09 Å, lengthens by 0.02 Å. The S moves 0.35 Å relative to those neighbours.", "At a charge of 0 the defect can capture an electron from the conduction-band bottom, which frees 2.53 eV. The atoms then move, by 5.6 amu^½ Å in mass-weighted distance, and give 0.64 eV to phonons, so the emission peaks at 1.89 eV. Of that relaxation, 0.15 eV is the correction for the cell's size, mostly for the ions' polarisation beyond it. The motion and its forces are only those within the cell. By the forces that set off that motion, the phonons' mean energy is 22 meV, and so the Huang–Rhys factor is 29. That makes the band 0.28 eV wide at half its height in the cold, and 0.44 eV at 300 K. The two states' parabolas cross 1.4 eV up, which is the classical barrier to capture without light. Any error in HSE06's gap passes into these energies. Stiff modes rule the phonons' mean energy, so the Huang–Rhys factor is a lower bound. In our tests in GaN, this method's emission peaks were 0.15 to 0.9 eV too low.", "These further numbers aren't settled. A state at a charge of +1 isn't counted, since this method can't put a further, loosely held hole on the same footing as the trapped first one. If it is counted, then by r²SCAN+rVV10's own states, at +1, 0 and −1, without the trapped one, (+1/−1) lies 0.23 eV above the valence-band top.", "With the Fermi level less than 0.56 eV below the conduction-band bottom its energy is below zero, so it would form until it had pushed the Fermi level back.", "Only the nearest neighbours are listed, so longer bonds may be left out. HSE06 often makes so wide a gap too narrow, by a few tenths of an eV or, in the widest, by over 2 eV, so levels may lie further from one edge or both than is given, and one just inside the true gap may be missed. The edges' error also passes into the formation energies of charged states, and of those with a shallow or localised carrier."]}, "run_times": {"this_property": ["Our DFT code, r²SCAN single point, 2 runs (56 atoms): 15 s (2×2×2 k-mesh) and 24 s (3×3×3 k-mesh) on 16 vCPUs (AMD EPYC).", "Our DFT code, r²SCAN single point with band energies, 2 runs (56 atoms, 2×2×2 k-mesh): 33 s (bands at 11 k-points) and 68 s (bands at 36 k-points) on 16 vCPUs (AMD EPYC).", "Our DFT code, HSE06 single point with band energies (56 atoms, 4 k-points, bands at 2 k-points): 4.2 min on 32 vCPUs (AMD EPYC).", "Our DFT code, r²SCAN single point with band energies (56 atoms, 3×3×3 k-mesh, bands at 4 k-points): 26 s on 16 vCPUs (AMD EPYC).", "Our DFT code, r²SCAN DFPT Γ-point phonons, permittivity and Born charges with their ground state (56 atoms, 16 k-points, further k-points of its own for the field's response): 10 min on 16 vCPUs (AMD EPYC).", "pydefect, finite-size charge corrections, 23 runs: 2 to 4 s each on 4 vCPUs (Intel Xeon), summing to 57 s.", "Its runs, timed or not, include those on the perfect crystal, and any on an element, but not those behind its hull of competing phases."]}}